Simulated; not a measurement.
{"material": "NbN on Si(001)", "family": "metallic compounds on silicon and germanium", "design": {"semiconductor": "Si", "face": "(001)", "contact": "NbN"}, "name": "NbN on Si(001)", "semiconductor": "Si", "semiconductor_face": "(001)", "contact": "NbN", "contact_structure": "rock salt", "contact_space_group": "Fm-3m", "spin": "none, so any magnetic order is left out", "terminating_element": null, "segregated_element": null, "method": "Periodic cells of alternating semiconductor and contact, each with two interfaces and its own orientation of the contact, which takes the strain. The learned potential PET-MAD chose each cell's endings and arrangement. Our DFT code then relaxed all but the semiconductor's middle in r²SCAN (PAW, 480 eV). A barrier joins r²SCAN's Fermi level to the bulk's HSE06 band edges through the electrostatic potential in that middle, with spin–orbit coupling in the valence edge. It and the interface energy are means of the cell's two interfaces. The interface energy is against the bulk semiconductor and a bulk supercell of the strained contact that is free to distort, at the chemical potentials given, which are in the middle of any range that is left free, and against the pure element for any added atoms. That supercell has the area in which the cell was searched, and is at least 8 Å thick. The interface energy with no reservoir has each cell at the potentials that favour it least, of those that the two crystals allow. A relaxation has settled once its forces are under 0.12 eV/Å and the next step promises under 0.03 eV, or once they are under 0.35 eV/Å and two steps have gained under 0.03 eV.", "check_against_measurements": {"summary": "This method failed its comparison with measurements on such contacts. Against published barriers of 12 compound contacts on Si and Ge, half of them sputtered nitrides and most with one reading, it was 0.30 eV off (root mean square). The difference between two contacts was 0.36 eV off, which is worse than the 0.26 eV of predicting none, and had the right sign in only 7 of 18 pairs that differ by 0.2 eV or more. Three of the nitrides, including the worst miss, had an amorphous layer at the interface, which the calculation lacks, but it fails without them too. SiGe and interface energies are unchecked. So these values are this method's, and aren't known to be a real contact's.", "properties": {}}, "notes": ["every interface is clean and at 0 K; the search lets the outer 3 to 4 Å of each crystal mix, which for a reactive metal can take up most or all of the contact, as that may be only 11 Å thick", "the search is short and can miss the lowest arrangement, and the barriers have no image lowering or band bending", "the k-mesh is shifted to leave out the zone's centre, so states at a band's very edge aren't sampled; a negative barrier means that the Fermi level lies in the band, and its size is rough", "VASP supplied the band edges' small steps from the k-mesh to the true extrema, and the spin–orbit shift"], "caution": "Some of these results are doubtful; see the notes after them.", "electron_barrier_eV": 0.8, "hole_barrier_eV": 0.32, "hse06_band_gap_eV": 1.12, "interface_energy_J_per_m2": 0.87, "interface_energy_with_no_reservoir_J_per_m2": 1.9, "values_are": "means over the cells", "cells_without_a_result": 0, "barrier_standard_error_eV": 0.1, "barrier_standard_error_is": "from the 0.14 eV by which such a contact's cells usually scatter", "chemical_potentials_against_the_elements_eV": {"Si": 0.0, "Nb": -1.11, "N": -1.11}, "cells": [{"contact_face": "(111)", "contact_strains_percent": [0.7, -3.1], "area_angstrom2": 74.0, "formula": "N54Nb45Si85", "electron_barrier_eV": 0.89, "hole_barrier_eV": 0.23, "interface_energy_J_per_m2": 0.93, "k_mesh": [6, 2, 1], "largest_force_eV_per_angstrom": 0.134, "relaxation_settled": true, "thickest_mixed_layer_angstrom": 0.0, "contact_atoms": 99, "contact_atoms_over_3.6_angstrom_from_the_semiconductors": 63, "structure_from_the_learned_potential": {"lattice_angstrom": [[3.846, 3.846, 0.0], [-11.539, 7.693, 0.0], [-4.737, 2.112, 37.569]], "species": ["N", "N", "N", "N", "N", "N", "N", "N", "N", "Nb", "Nb", "Nb", "Nb", "Nb", "Nb", "Nb", "Nb", "Nb", "N", "N", "N", "N", "N", "N", "N", "N", "N", "Si", "Si", "Si", "Si", "Si", "Si", "Si", "Si", "Si", "Si", "Si", "Si", "Si", "Si", "Si", "Si", "Si", "Si", "Si", "Si", "Si", "Si", "Si", "Si", "Si", "Si", "Si", "Si", "Si", "Si", "Si", "Si", "Si", "Si", "Si", "Si", "Si", "Si", "Si", "Si", "Si", "Si", "Si", "Si", "Si", "Si", "Si", "Si", "Si", "Si", "Si", "Si", "Si", "Si", "Si", "Si", "Si", "Si", "Si", "Si", "Si", "Si", "Si", "Si", "Si", "Si", "Si", "Si", "Si", "Si", "Si", "Si", "Si", "Si", "Si", "Si", "Si", "Si", "Si", "Si", "Si", "Si", "Si", "Si", "Si", "N", "N", "N", "N", "N", "N", "N", "N", "N", "Nb", "Nb", "Nb", "Nb", "Nb", "Nb", "Nb", "Nb", "Nb", "N", "N", "N", "N", "N", "N", "N", "N", "N", "Nb", "Nb", "Nb", "Nb", "Nb", "Nb", "Nb", "Nb", "Nb", "N", "N", "N", "N", "N", "N", "N", "N", "N", "Nb", "Nb", "Nb", "Nb", "Nb", "Nb", "Nb", "Nb", "Nb", "N", "N", "N", "N", "N", "N", "N", "N", "N", "Nb", "Nb", "Nb", "Nb", "Nb", "Nb", "Nb", "Nb", "Nb"], "cartesian_positions_angstrom": [[2.433, 4.773, -14.281], [-4.975, 8.17, -14.165], [1.399, 1.674, -14.21], [-2.823, 5.883, -14.226], [-7.019, 10.329, -14.286], [-3.58, 3.031, -14.284], [-7.968, 7.121, -14.232], [-5.651, 5.24, -14.19], [-0.628, 3.752, -14.145], [-3.163, 7.707, -13.045], [-8.351, 8.939, -13.061], [-1.971, 2.483, -12.864], [1.208, 3.448, -12.938], [-5.402, 9.846, -12.803], [0.153, 0.424, -12.826], [-1.082, 5.563, -12.968], [-6.26, 6.93, -12.87], [-4.031, 4.627, -12.746], [-1.465, 7.263, -11.94], [-2.307, 4.261, -11.936], [-9.625, 7.7, -11.938], [-7.503, 5.557, -11.744], [-0.159, 2.162, -11.738], [0.597, 5.153, -11.722], [-4.396, 6.411, -11.779], [-8.545, 10.622, -11.664], [-6.779, 8.61, -11.648], [-7.672, 9.615, -10.425], [0.115, 4.972, -10.039], [-7.642, 5.18, -10.037], [-0.017, 2.531, -10.035], [-3.957, 6.585, -10.083], [-1.927, 5.781, -9.006], [-9.565, 9.555, -8.927], [-5.792, 9.685, -8.912], [-1.901, 1.889, -8.764], [-5.764, 5.812, -8.775], [-1.998, 3.889, -7.52], [-1.848, 7.663, -7.518], [-9.615, 7.7, -7.494], [2.013, 3.776, -7.48], [-5.852, 7.766, -7.481], [3.881, 3.838, -6.095], [-3.843, 7.696, -6.17], [-7.723, 7.702, -6.098], [0.001, 3.845, -6.171], [-3.845, 3.846, -6.091], [0.0, 1.923, -4.76], [-7.693, 5.77, -4.76], [-7.693, 9.616, -4.76], [0.0, 5.77, -4.76], [-3.846, 5.77, -4.76], [-5.77, 9.616, -3.4], [-1.923, 5.77, -3.4], [-5.77, 5.77, -3.4], [1.923, 1.923, -3.4], [-1.923, 1.923, -3.4], [-9.616, 7.693, -2.04], [-1.923, 7.693, -2.04], [-5.77, 7.693, -2.04], [1.923, 3.846, -2.04], [-1.923, 3.846, -2.04], [-3.846, 7.693, -0.68], [0.0, 3.846, -0.68], [-3.846, 3.846, -0.68], [-7.693, 7.693, -0.68], [3.846, 3.846, -0.68], [-7.693, 5.77, 0.68], [0.0, 5.77, 0.68], [-3.846, 5.77, 0.68], [-7.693, 9.616, 0.68], [0.0, 1.923, 0.68], [-1.923, 5.77, 2.04], [1.923, 1.923, 2.04], [-1.923, 1.923, 2.04], [-5.77, 5.77, 2.04], [-5.77, 9.616, 2.04], [-1.923, 7.693, 3.4], [1.923, 3.846, 3.4], [-1.923, 3.846, 3.4], [-5.77, 7.693, 3.4], [-9.616, 7.693, 3.4], [0.0, 3.846, 4.76], [-7.693, 7.693, 4.76], [3.846, 3.846, 4.76], [-3.846, 3.846, 4.76], [-3.846, 7.693, 4.76], [-0.024, 5.776, 6.13], [-7.714, 9.618, 6.136], [0.029, 1.915, 6.131], [-3.833, 5.768, 6.133], [-7.701, 5.768, 6.093], [-1.92, 1.916, 7.438], [-5.788, 5.803, 7.44], [-5.765, 9.58, 7.45], [-1.93, 5.769, 7.548], [-9.612, 9.611, 7.56], [-5.843, 3.942, 8.836], [-9.544, 7.591, 8.855], [-5.79, 7.687, 8.852], [-1.885, 3.761, 8.872], [1.887, 3.925, 8.889], [-3.88, 3.854, 10.118], [-7.657, 11.511, 10.142], [-3.923, 7.714, 10.26], [-7.635, 7.617, 10.302], [-0.008, 3.842, 10.367], [-3.236, 5.737, 11.366], [-0.802, 5.891, 11.418], [0.8, 1.804, 11.421], [-8.295, 9.619, 11.411], [-7.731, 5.709, 11.8], [-6.678, 4.873, 13.022], [-8.708, 6.626, 13.028], [-0.632, 6.359, 13.109], [0.603, 1.341, 13.107], [-3.634, 5.59, 13.063], [-7.932, 9.777, 13.114], [-5.779, 7.722, 13.274], [1.495, 4.265, 13.298], [-1.506, 3.422, 13.294], [-2.726, 2.146, 14.109], [-4.969, 4.413, 14.128], [0.18, 3.052, 14.342], [-4.096, 7.267, 14.32], [-6.202, 9.458, 14.236], [-9.209, 8.393, 14.313], [3.26, 3.899, 14.21], [-6.975, 6.534, 14.313], [-1.94, 5.119, 14.391], [1.982, 2.545, 15.476], [-3.293, 3.816, 15.57], [-5.349, 5.902, 15.619], [-1.104, 1.665, 15.635], [-4.458, 9.059, 15.615], [-0.125, 4.818, 15.588], [-7.456, 8.187, 15.657], [-2.285, 6.958, 15.472], [-10.587, 7.217, 15.635], [1.462, 4.154, 16.922], [0.741, 1.324, 16.815], [-0.758, 6.406, 16.879], [-1.466, 3.513, 16.76], [-6.653, 4.586, 16.92], [-3.523, 5.659, 16.783], [-8.834, 6.958, 16.845], [-5.65, 7.678, 16.767], [-8.062, 9.812, 16.924], [3.296, 3.915, 18.185], [-9.186, 8.591, 18.297], [-2.758, 2.187, 18.008], [0.067, 2.906, 18.206], [-4.801, 4.392, 18.118], [-1.952, 5.059, 18.248], [-7.027, 6.442, 18.025], [-4.125, 7.244, 18.277], [-6.216, 9.323, 18.137], [-0.102, 4.75, 19.404], [-1.24, 1.67, 19.526], [-2.273, 6.896, 19.354], [-3.24, 3.717, 19.528], [-4.413, 9.103, 19.451], [-5.472, 5.954, 19.528], [-10.339, 7.214, 19.425], [-7.49, 7.963, 19.536], [1.876, 2.708, 19.386], [1.434, 4.197, 20.91], [0.606, 1.245, 20.736], [-0.736, 6.33, 20.822], [-1.42, 3.505, 20.718], [-6.7, 4.574, 20.814], [-3.597, 5.589, 20.614], [-8.808, 6.824, 20.925], [-5.678, 7.795, 20.744], [-7.909, 9.825, 20.618], [-2.055, 5.076, 22.137], [-2.744, 2.204, 22.0], [-4.109, 7.129, 22.142], [-4.859, 4.355, 21.989], [-6.326, 9.386, 22.142], [-6.95, 6.415, 21.988], [3.22, 3.688, 22.132], [-9.147, 8.667, 22.088], [0.118, 2.894, 22.174]]}, "structure_relaxed_in_r2scan": {"lattice_angstrom": [[3.846, 3.846, 0.0], [-11.539, 7.693, 0.0], [-4.747, 2.108, 37.46]], "species": ["N", "N", "N", "N", "N", "N", "N", "N", "N", "Nb", "Nb", "Nb", "Nb", "Nb", "Nb", "Nb", "Nb", "Nb", "N", "N", "N", "N", "N", "N", "N", "N", "N", "Si", "Si", "Si", "Si", "Si", "Si", "Si", "Si", "Si", "Si", "Si", "Si", "Si", "Si", "Si", "Si", "Si", "Si", "Si", "Si", "Si", "Si", "Si", "Si", "Si", "Si", "Si", "Si", "Si", "Si", "Si", "Si", "Si", "Si", "Si", "Si", "Si", "Si", "Si", "Si", "Si", "Si", "Si", "Si", "Si", "Si", "Si", "Si", "Si", "Si", "Si", "Si", "Si", "Si", "Si", "Si", "Si", "Si", "Si", "Si", "Si", "Si", "Si", "Si", "Si", "Si", "Si", "Si", "Si", "Si", "Si", "Si", "Si", "Si", "Si", "Si", "Si", "Si", "Si", "Si", "Si", "Si", "Si", "Si", "Si", "N", "N", "N", "N", "N", "N", "N", "N", "N", "Nb", "Nb", "Nb", "Nb", "Nb", "Nb", "Nb", "Nb", "Nb", "N", "N", "N", "N", "N", "N", "N", "N", "N", "Nb", "Nb", "Nb", "Nb", "Nb", "Nb", "Nb", "Nb", "Nb", "N", "N", "N", "N", "N", "N", "N", "N", "N", "Nb", "Nb", "Nb", "Nb", "Nb", "Nb", "Nb", "Nb", "Nb", "N", "N", "N", "N", "N", "N", "N", "N", "N", "Nb", "Nb", "Nb", "Nb", "Nb", "Nb", "Nb", "Nb", "Nb"], "cartesian_positions_angstrom": [[2.488, 4.836, -14.226], [-4.989, 8.137, -14.134], [1.432, 1.651, -14.171], [-2.899, 5.838, -14.13], [-6.999, 10.344, -14.206], [-3.655, 3.008, -14.18], [-7.983, 7.068, -14.207], [-5.712, 5.232, -14.111], [-0.639, 3.819, -14.13], [-3.189, 7.665, -13.035], [-8.339, 8.923, -13.068], [-2.017, 2.446, -12.858], [1.243, 3.471, -12.887], [-5.325, 9.993, -12.75], [0.082, 0.442, -12.768], [-1.181, 5.567, -12.925], [-6.332, 6.947, -12.8], [-4.093, 4.659, -12.636], [-1.499, 7.252, -11.855], [-2.353, 4.256, -11.872], [-9.649, 7.721, -11.836], [-7.508, 5.535, -11.697], [-0.193, 2.184, -11.722], [0.557, 5.157, -11.708], [-4.439, 6.428, -11.714], [-8.544, 10.626, -11.612], [-6.757, 8.624, -11.648], [-7.666, 9.609, -10.414], [0.1, 4.968, -10.005], [-7.64, 5.172, -9.97], [-0.042, 2.54, -10.004], [-3.966, 6.602, -10.01], [-1.933, 5.771, -8.992], [-9.573, 9.554, -8.928], [-5.8, 9.679, -8.888], [-1.916, 1.888, -8.743], [-5.76, 5.806, -8.726], [-2.0, 3.887, -7.497], [-1.852, 7.648, -7.494], [-9.617, 7.706, -7.487], [2.017, 3.771, -7.47], [-5.856, 7.764, -7.45], [3.88, 3.836, -6.089], [-3.845, 7.698, -6.161], [-7.731, 7.706, -6.085], [0.003, 3.84, -6.171], [-3.848, 3.846, -6.075], [0.0, 1.923, -4.76], [-7.693, 5.77, -4.76], [-7.693, 9.616, -4.76], [0.0, 5.77, -4.76], [-3.846, 5.77, -4.76], [-5.77, 9.616, -3.4], [-1.923, 5.77, -3.4], [-5.77, 5.77, -3.4], [1.923, 1.923, -3.4], [-1.923, 1.923, -3.4], [-9.616, 7.693, -2.04], [-1.923, 7.693, -2.04], [-5.77, 7.693, -2.04], [1.923, 3.846, -2.04], [-1.923, 3.846, -2.04], [-3.846, 7.693, -0.68], [0.0, 3.846, -0.68], [-3.846, 3.846, -0.68], [-7.693, 7.693, -0.68], [3.846, 3.846, -0.68], [-7.693, 5.77, 0.68], [0.0, 5.77, 0.68], [-3.846, 5.77, 0.68], [-7.693, 9.616, 0.68], [0.0, 1.923, 0.68], [-1.923, 5.77, 2.04], [1.923, 1.923, 2.04], [-1.923, 1.923, 2.04], [-5.77, 5.77, 2.04], [-5.77, 9.616, 2.04], [-1.923, 7.693, 3.4], [1.923, 3.846, 3.4], [-1.923, 3.846, 3.4], [-5.77, 7.693, 3.4], [-9.616, 7.693, 3.4], [0.0, 3.846, 4.76], [-7.693, 7.693, 4.76], [3.846, 3.846, 4.76], [-3.846, 3.846, 4.76], [-3.846, 7.693, 4.76], [-0.03, 5.778, 6.129], [-7.711, 9.621, 6.134], [0.035, 1.913, 6.131], [-3.824, 5.766, 6.132], [-7.698, 5.769, 6.085], [-1.92, 1.915, 7.426], [-5.787, 5.803, 7.426], [-5.757, 9.594, 7.44], [-1.927, 5.767, 7.556], [-9.604, 9.617, 7.562], [-5.842, 3.946, 8.818], [-9.541, 7.6, 8.842], [-5.785, 7.692, 8.825], [-1.873, 3.759, 8.862], [1.887, 3.93, 8.882], [-3.878, 3.846, 10.091], [-7.648, 11.53, 10.128], [-3.924, 7.716, 10.239], [-7.622, 7.641, 10.281], [-0.001, 3.855, 10.377], [-3.24, 5.734, 11.334], [-0.829, 5.899, 11.378], [0.821, 1.821, 11.401], [-8.287, 9.639, 11.382], [-7.705, 5.729, 11.748], [-6.65, 4.883, 12.949], [-8.686, 6.614, 12.968], [-0.664, 6.386, 13.083], [0.613, 1.353, 13.099], [-3.623, 5.595, 13.053], [-7.927, 9.802, 13.101], [-5.81, 7.736, 13.283], [1.531, 4.27, 13.222], [-1.5, 3.427, 13.26], [-2.745, 2.118, 13.989], [-4.995, 4.464, 14.044], [0.172, 3.068, 14.386], [-4.137, 7.257, 14.316], [-6.155, 9.556, 14.211], [-9.205, 8.392, 14.302], [3.321, 3.903, 14.145], [-6.962, 6.512, 14.311], [-1.901, 5.106, 14.413], [1.949, 2.564, 15.479], [-3.253, 3.832, 15.532], [-5.332, 5.878, 15.587], [-1.124, 1.67, 15.545], [-4.456, 9.022, 15.576], [-0.057, 4.867, 15.517], [-7.469, 8.205, 15.625], [-2.295, 6.981, 15.393], [-10.673, 7.184, 15.61], [1.466, 4.191, 16.923], [0.709, 1.288, 16.769], [-0.739, 6.43, 16.768], [-1.396, 3.49, 16.69], [-6.668, 4.539, 16.906], [-3.501, 5.669, 16.788], [-8.867, 6.912, 16.69], [-5.697, 7.661, 16.745], [-8.143, 9.81, 16.986], [3.173, 3.992, 18.153], [-9.24, 8.399, 18.252], [-2.77, 2.217, 18.018], [0.099, 2.863, 18.163], [-4.804, 4.31, 18.063], [-1.931, 5.125, 18.163], [-7.1, 6.388, 17.928], [-4.161, 7.221, 18.215], [-6.237, 9.335, 18.122], [-0.119, 4.72, 19.307], [-1.252, 1.747, 19.605], [-2.337, 6.972, 19.364], [-3.174, 3.75, 19.495], [-4.406, 9.048, 19.422], [-5.494, 5.92, 19.392], [-10.663, 7.178, 19.402], [-7.462, 7.835, 19.492], [1.902, 2.554, 19.319], [1.392, 4.12, 20.784], [0.608, 1.256, 20.735], [-0.702, 6.388, 20.723], [-1.429, 3.594, 20.749], [-6.654, 4.662, 20.851], [-3.626, 5.615, 20.556], [-8.936, 6.771, 20.779], [-5.679, 7.698, 20.743], [-7.938, 9.662, 20.568], [-2.069, 5.162, 22.107], [-2.749, 2.136, 21.888], [-4.053, 7.126, 22.094], [-4.767, 4.403, 21.962], [-6.372, 9.369, 22.109], [-7.07, 6.465, 21.918], [3.21, 3.645, 21.93], [-9.137, 8.595, 22.004], [0.056, 2.896, 22.167]]}}, {"contact_face": "(111)", "contact_strains_percent": [4.6, 0.7], "area_angstrom2": 44.4, "formula": "N30Nb25Si48", "electron_barrier_eV": 0.72, "hole_barrier_eV": 0.4, "interface_energy_J_per_m2": 0.8, "rough_electron_barriers_at_the_semiconductors_upper_and_lower_faces_from_the_field_in_its_middle_eV": [0.62, 0.82], "k_mesh": [6, 4, 1], "largest_force_eV_per_angstrom": 0.136, "relaxation_settled": true, "thickest_mixed_layer_angstrom": 0.0, "contact_atoms": 55, "contact_atoms_over_3.6_angstrom_from_the_semiconductors": 35, "structure_from_the_learned_potential": {"lattice_angstrom": [[3.846, 3.846, 0.0], [-7.693, 3.846, 0.0], [-2.232, 1.636, 35.734]], "species": ["N", "N", "N", "N", "N", "Nb", "Nb", "Nb", "Nb", "Nb", "N", "N", "N", "N", "N", "Si", "Si", "Si", "Si", "Si", "Si", "Si", "Si", "Si", "Si", "Si", "Si", "Si", "Si", "Si", "Si", "Si", "Si", "Si", "Si", "Si", "Si", "Si", "Si", "Si", "Si", "Si", "Si", "Si", "Si", "Si", "Si", "Si", "Si", "Si", "Si", "Si", "Si", "Si", "Si", "Si", "Si", "Si", "Si", "Si", "Si", "Si", "Si", "N", "N", "N", "N", "N", "Nb", "Nb", "Nb", "Nb", "Nb", "N", "N", "N", "N", "N", "Nb", "Nb", "Nb", "Nb", "Nb", "N", "N", "N", "N", "N", "Nb", "Nb", "Nb", "Nb", "Nb", "N", "N", "N", "N", "N", "Nb", "Nb", "Nb", "Nb", "Nb"], "cartesian_positions_angstrom": [[-2.478, 1.794, -14.147], [0.636, 2.703, -14.158], [-4.013, 7.096, -14.124], [-1.567, 4.932, -13.913], [-4.65, 4.128, -14.046], [-0.611, 1.258, -12.997], [-2.887, 3.606, -12.899], [-2.244, 6.763, -12.819], [-5.359, 5.855, -12.808], [0.246, 4.338, -12.638], [1.935, 3.825, -11.906], [-4.163, 2.293, -11.721], [-3.548, 5.39, -11.743], [-6.764, 4.718, -11.622], [-0.84, 2.958, -11.633], [0.033, 1.912, -10.404], [-3.902, 2.627, -10.024], [-3.77, 5.09, -10.042], [-1.896, 1.881, -8.944], [1.929, 1.975, -8.922], [-1.916, 5.771, -8.758], [1.922, 3.857, -7.514], [-1.84, 3.792, -7.49], [-5.846, 3.902, -7.485], [-3.842, 3.845, -6.163], [3.814, 3.857, -6.106], [0.033, 3.838, -6.104], [-3.846, 5.77, -4.76], [0.0, 1.923, -4.76], [0.0, 5.77, -4.76], [-1.923, 1.923, -3.4], [-1.923, 5.77, -3.4], [1.923, 1.923, -3.4], [-1.923, 3.846, -2.04], [-5.77, 3.846, -2.04], [1.923, 3.846, -2.04], [3.846, 3.846, -0.68], [0.0, 3.846, -0.68], [-3.846, 3.846, -0.68], [0.0, 1.923, 0.68], [0.0, 5.77, 0.68], [-3.846, 5.77, 0.68], [-1.923, 5.77, 2.04], [1.923, 1.923, 2.04], [-1.923, 1.923, 2.04], [-5.77, 3.846, 3.4], [1.923, 3.846, 3.4], [-1.923, 3.846, 3.4], [0.0, 3.846, 4.76], [-3.846, 3.846, 4.76], [0.0, 0.0, 4.76], [-0.023, 5.805, 6.196], [-3.879, 5.712, 6.144], [0.039, 1.945, 6.051], [-1.814, 1.948, 7.434], [1.869, 1.896, 7.517], [-2.008, 5.787, 7.587], [2.376, 3.859, 8.745], [-6.63, 3.873, 8.803], [-1.562, 3.831, 8.878], [0.47, 4.358, 10.166], [-3.157, 2.924, 10.349], [-5.319, 3.756, 10.725], [-5.094, 5.199, 11.789], [0.347, 3.833, 11.847], [-1.967, 6.324, 11.88], [-2.698, 3.118, 12.028], [-0.542, 0.745, 12.018], [2.188, 3.095, 12.757], [-0.907, 2.418, 12.882], [-3.146, 5.013, 12.987], [-0.249, 5.693, 13.182], [-6.463, 4.108, 13.199], [0.801, 2.24, 14.206], [-2.224, 1.27, 14.282], [-1.513, 4.29, 14.302], [-4.549, 3.683, 14.278], [-3.988, 6.634, 14.29], [-5.281, 5.342, 15.49], [-2.096, 6.17, 15.338], [0.28, 3.914, 15.576], [-0.397, 0.824, 15.468], [-2.858, 3.016, 15.468], [-3.35, 4.859, 16.759], [-0.39, 5.712, 16.665], [2.139, 3.376, 16.718], [-6.395, 3.93, 16.825], [-1.096, 2.54, 16.736], [0.765, 2.008, 17.796], [-3.906, 6.581, 18.102], [-1.392, 4.358, 17.976], [-2.491, 1.25, 17.938], [-4.544, 3.481, 18.058], [-5.293, 5.234, 19.183], [-2.099, 6.078, 19.206], [0.317, 3.623, 19.247], [-0.6, 0.774, 19.136], [-2.701, 3.076, 19.218], [-1.037, 2.42, 20.587], [2.191, 3.173, 20.498], [-3.459, 4.844, 20.46], [-0.258, 5.531, 20.301], [-6.567, 3.973, 20.5]]}, "structure_relaxed_in_r2scan": {"lattice_angstrom": [[3.846, 3.846, 0.0], [-7.693, 3.846, 0.0], [-2.209, 1.684, 35.752]], "species": ["N", "N", "N", "N", "N", "Nb", "Nb", "Nb", "Nb", "Nb", "N", "N", "N", "N", "N", "Si", "Si", "Si", "Si", "Si", "Si", "Si", "Si", "Si", "Si", "Si", "Si", "Si", "Si", "Si", "Si", "Si", "Si", "Si", "Si", "Si", "Si", "Si", "Si", "Si", "Si", "Si", "Si", "Si", "Si", "Si", "Si", "Si", "Si", "Si", "Si", "Si", "Si", "Si", "Si", "Si", "Si", "Si", "Si", "Si", "Si", "Si", "Si", "N", "N", "N", "N", "N", "Nb", "Nb", "Nb", "Nb", "Nb", "N", "N", "N", "N", "N", "Nb", "Nb", "Nb", "Nb", "Nb", "N", "N", "N", "N", "N", "Nb", "Nb", "Nb", "Nb", "Nb", "N", "N", "N", "N", "N", "Nb", "Nb", "Nb", "Nb", "Nb"], "cartesian_positions_angstrom": [[-2.486, 1.9, -14.073], [0.552, 2.775, -14.07], [-3.922, 7.038, -14.044], [-1.618, 4.925, -13.928], [-4.68, 4.097, -14.099], [-0.621, 1.229, -12.985], [-3.009, 3.693, -12.946], [-2.27, 6.888, -12.701], [-5.361, 5.816, -12.85], [0.226, 4.302, -12.537], [1.912, 3.895, -11.841], [-4.205, 2.346, -11.717], [-3.542, 5.379, -11.71], [-6.786, 4.683, -11.55], [-0.81, 2.959, -11.551], [0.028, 1.892, -10.354], [-3.922, 2.639, -9.988], [-3.774, 5.09, -9.99], [-1.911, 1.877, -8.928], [1.928, 1.971, -8.898], [-1.92, 5.768, -8.725], [1.917, 3.855, -7.496], [-1.839, 3.784, -7.47], [-5.852, 3.902, -7.464], [-3.846, 3.844, -6.16], [3.809, 3.857, -6.096], [0.031, 3.835, -6.092], [-3.846, 5.77, -4.76], [0.0, 1.923, -4.76], [0.0, 5.77, -4.76], [-1.923, 1.923, -3.4], [-1.923, 5.77, -3.4], [1.923, 1.923, -3.4], [-1.923, 3.846, -2.04], [-5.77, 3.846, -2.04], [1.923, 3.846, -2.04], [3.846, 3.846, -0.68], [0.0, 3.846, -0.68], [-3.846, 3.846, -0.68], [0.0, 1.923, 0.68], [0.0, 5.77, 0.68], [-3.846, 5.77, 0.68], [-1.923, 5.77, 2.04], [1.923, 1.923, 2.04], [-1.923, 1.923, 2.04], [-5.77, 3.846, 3.4], [1.923, 3.846, 3.4], [-1.923, 3.846, 3.4], [0.0, 3.846, 4.76], [-3.846, 3.846, 4.76], [0.0, 0.0, 4.76], [-0.024, 5.81, 6.194], [-3.877, 5.71, 6.135], [0.033, 1.943, 6.046], [-1.815, 1.95, 7.433], [1.87, 1.894, 7.496], [-2.01, 5.807, 7.575], [2.374, 3.847, 8.747], [-6.641, 3.89, 8.801], [-1.556, 3.85, 8.863], [0.478, 4.39, 10.16], [-3.151, 2.963, 10.339], [-5.324, 3.759, 10.713], [-5.131, 5.206, 11.787], [0.325, 3.865, 11.848], [-1.947, 6.336, 11.886], [-2.723, 3.124, 12.038], [-0.584, 0.759, 11.986], [2.149, 3.078, 12.697], [-0.916, 2.413, 12.875], [-3.161, 5.001, 13.045], [-0.331, 5.73, 13.157], [-6.494, 4.141, 13.221], [0.765, 2.313, 14.173], [-2.301, 1.384, 14.298], [-1.434, 4.307, 14.235], [-4.492, 3.664, 14.308], [-4.054, 6.672, 14.245], [-5.358, 5.367, 15.405], [-2.134, 6.161, 15.317], [0.242, 4.009, 15.623], [-0.447, 0.86, 15.4], [-2.626, 3.24, 15.548], [-3.37, 4.926, 16.757], [-0.297, 5.834, 16.616], [2.098, 3.374, 16.715], [-6.408, 4.0, 16.777], [-1.005, 2.479, 16.797], [0.78, 2.023, 17.898], [-3.883, 6.639, 18.103], [-1.368, 4.361, 17.926], [-2.518, 1.241, 17.977], [-4.542, 3.508, 18.025], [-5.279, 5.233, 19.184], [-1.98, 6.106, 19.23], [0.28, 3.739, 19.318], [-0.604, 0.839, 19.201], [-2.712, 3.084, 19.213], [-1.045, 2.568, 20.642], [2.209, 3.189, 20.405], [-3.45, 4.9, 20.355], [-0.154, 5.647, 20.547], [-6.604, 3.947, 20.47]]}}], "notes_on_the_results": {"notes": ["at this strain the contact's ideal crystal is unstable, and distorts in the cell as it does in the bulk; the interface energy is rough, since a thin film needn't distort just as that bulk does, and each 0.03 eV an atom between them is worth about 0.3 J/m², or 36% of the interface energy", "at hole barriers under 0.25 eV the Fermi level is inside r²SCAN's own valence band, whose holes may hold the barrier up", "the search could add or remove atoms at the chemical potentials given, as if from a reservoir, and the interface energy includes what that gained; had the two crystals been their only source, with pure elements left over, the same cells would give 1.90 J/m², or less if those elements reacted in turn"]}, "run_times": ["structure search with the learned potential PET-MAD, 4 runs (103 to 204 atoms): 564 to 790 s each on 16 vCPUs (AMD EPYC, Intel Xeon).", "r²SCAN relaxation in our DFT code, 2 runs (103 to 184 atoms): 264 to 792 s each on 16 vCPUs (AMD EPYC).", "r²SCAN single point in our DFT code (184 atoms): 488 s on 16 vCPUs (AMD EPYC).", "r²SCAN single point in our DFT code (103 atoms): 86 s on 16 vCPUs (Intel Xeon).", "r²SCAN single points of the bulk references in our DFT code (2 atoms): 8 s on 16 vCPUs (Intel Xeon).", "relaxation of the strained bulk contact with the learned potential PET-MAD, 2 runs (2 atoms): 11 to 12 s each on 4 vCPUs (AMD EPYC).", "relaxations of a shaken bulk supercell with the learned potential PET-MAD, 2 runs (40 to 72 atoms): 85 to 90 s each on 16 vCPUs (AMD EPYC).", "r²SCAN relaxation of a bulk supercell of the contact in our DFT code, 2 runs (40 to 72 atoms): 135 to 501 s each on 16 vCPUs (Intel Xeon).", "r²SCAN single point of a bulk supercell of the contact in our DFT code, 4 runs (40 to 72 atoms): 29 to 212 s each on 16 vCPUs (AMD EPYC, Intel Xeon)."]}